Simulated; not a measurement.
{"formula": "Ba4U3S10", "space_group": "I4/mmm", "property": "electric field gradients and quadrupole couplings", "method": {"name": "r²SCAN+rVV10", "program": "dft", "known_error": "In our tests on 74 crystals, none a known magnet or with a U, 83 quadrupole couplings lay typically 10% from the measured ones, but small ones can be far off, and in four salts with nearly degenerate d orbitals Fe's Mössbauer splittings were mostly 1.6 to 3 times too large."}, "notes": ["The gradients are for atoms at rest. Vzz is the tensor's principal value of largest size. A coupling is the size of eQVzz/h, for the isotope's tabulated quadrupole moment Q (Stone, IAEA, INDC(NDS)-0833, 2021). A site's number counts its element's sites in the structure's order.", "Spin–orbit coupling is left out, which can move the gradients at and beside U. In our tests it moved some heavy elements' by next to nothing, and Bi's in Bi₂Se₃ by over half.", "The remaining notes are on the crystal's structure and ground state.", "A partly filled 5f shell has several states in r²SCAN, and a calculation can end in one that is up to 0.1 eV per atom above the lowest, with another gap and another ranking of the magnetic orders.", "The ground state's moments on uranium are the spins alone, without the orbital moments that spin–orbit coupling brings. The real moments on uranium, and their order, may be quite different, or they may vanish.", "r²SCAN puts the filled 5f levels of uranium too high and the empty ones too low, which can close a gap.", "r²SCAN+rVV10 can give a metal moments that are too large, or that the real one lacks, and can choose the wrong order."], "caution": "Some of these results are doubtful; see the notes after them.", "values": {"sites": {"Ba1": {"Vzz_1e21_V_per_m2": -7.81, "asymmetry": 0.0, "isotope": "137Ba", "quadrupole_coupling_size_MHz": 44.6, "highest_NQR_line_MHz": 22.3}, "Ba2": {"Vzz_1e21_V_per_m2": 0.76, "asymmetry": 0.24, "isotope": "137Ba", "quadrupole_coupling_size_MHz": 4.35, "highest_NQR_line_MHz": 2.19}, "U1": {"Vzz_1e21_V_per_m2": null}, "U2": {"Vzz_1e21_V_per_m2": null}, "S1": {"Vzz_1e21_V_per_m2": -3.71, "asymmetry": 0.3, "Vzz_axis": "at right angles to c (towards a neighbouring U)", "isotope": "33S", "quadrupole_coupling_size_MHz": 6.23, "highest_NQR_line_MHz": 3.16}, "S2": {"Vzz_1e21_V_per_m2": -2.47, "asymmetry": 0.1, "Vzz_axis": "along c (towards a neighbouring U)", "isotope": "33S", "quadrupole_coupling_size_MHz": 4.14, "highest_NQR_line_MHz": 2.07}, "S3": {"Vzz_1e21_V_per_m2": -4.01, "asymmetry": 0.08, "Vzz_axis": "along c (towards a neighbouring U)", "isotope": "33S", "quadrupole_coupling_size_MHz": 6.74, "highest_NQR_line_MHz": 3.37}, "S4": {"Vzz_1e21_V_per_m2": -3.34, "asymmetry": 0.27, "Vzz_axis": "at right angles to c (towards a neighbouring U)", "isotope": "33S", "quadrupole_coupling_size_MHz": 5.61, "highest_NQR_line_MHz": 2.84}}}, "structure": {"cell": {"a": 5.251, "c": 36.525}, "sites": [["Ba", "4e", 0, 0, 0.2998], ["Ba", "4e", 0, 0, 0.4308], ["U", "2a", 0, 0, 0], ["U", "4e", 0, 0, 0.1446], ["S", "4c", 0, 0.5, 0], ["S", "4e", 0, 0, 0.0718], ["S", "4e", 0, 0, 0.2164], ["S", "8g", 0, 0.5, 0.1411]], "relaxed_in": "r²SCAN+rVV10", "starting_structure": "a calculated one from the Alexandria database"}, "ground_state": {"method": "r²SCAN+rVV10", "program": "dft", "energy_above_hull_meV_per_atom": 96, "magnetic_order": "antiferromagnetic", "kind_of_order_is_decided_in_this_method": false}, "notes_on_the_results": {"notes": ["In 10²¹ V/m², Vzz comes out as +2.73 (asymmetry 0.18) at U1 and −5.23 (asymmetry 0.24) at U2. That isn't given as a value, since the f shell may be partly filled, and this calculation can't be relied on for which of its orbitals are filled.", "At S1, a coarser mesh of k-points changes the gradient by 13%.", "At S2, a coarser mesh of k-points changes the gradient by 5%.", "At S4, a coarser mesh of k-points changes the gradient by 7%.", "By Löwdin's projections, S1's p orbital along the axis of Vzz holds 1.49 electrons, and the two across it 1.57 each on average; S3's p orbital along the axis of Vzz holds 1.56 electrons, and the two across it 1.59 each on average; S4's p orbital along the axis of Vzz holds 1.49 electrons, and the two across it 1.57 each on average. These counts move charge from anions to cations, so they compare only between sites with like neighbours, and to about 0.03 electron. In our tests an imbalance of under 0.2 electron followed the gradient poorly.", "At Ba1 and Ba2, a coarser mesh of k-points may change the gradient by up to a quarter, or by 0.04 × 10²¹ V/m² where it is small.", "The gradients are those of the magnetic state, whose order, uneven filling of the orbitals or slight distortion can give a site a gradient or an asymmetry that the structure's symmetry forbids. Where it makes a site's atoms differ, the largest is given. Vzz runs from −3.71 to −3.20 at S1 and from −3.34 to −2.95 at S4. An NQR line leaves out the hyperfine field of that order, which would split it.", "The remaining notes are on the crystal's structure and ground state.", "The magnetic order is undecided, since the lowest states are too close to rank with confidence.", "Spin–orbit coupling takes the ground state's density of states at the Fermi level from 0.38 to 0.18 per eV per atom."]}, "run_times": {"this_property": ["r²SCAN+rVV10 single point with electric field gradients, 2 runs (34 atoms, spin-polarised): 5.3 min (56 k-points) and 10 min (98 k-points) on 16 vCPUs.", "r²SCAN+rVV10 single point (34 atoms, 84 k-points, spin-polarised): 10 min on 16 vCPUs (Intel Xeon).", "Together these used 6.8 vCPU-hours."]}}